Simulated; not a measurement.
{"formula": "C15H13FN2O3", "space_group": "P-1", "property": "electric field gradients and quadrupole couplings", "method": {"name": "r²SCAN+rVV10", "program": "dft", "known_error": "In our tests on 74 crystals, 83 quadrupole couplings of various elements lay typically 10% from the measured ones, and within 25% four times in five, though small ones can be far off."}, "notes": ["The gradients are for atoms at rest. Vzz is the tensor's principal value of largest size. A coupling is the size of eQVzz/h, for the isotope's tabulated quadrupole moment Q (Stone, IAEA, INDC(NDS)-0833, 2021). A site's number counts its element's sites in the structure's order.", "Our tests had no ²H, and no ¹⁴N in a molecule. Where water or a CH₃, NH₃ or NH₄ group turns, a measured coupling is an average, and can be far smaller.", "The remaining notes are on the crystal's structure and ground state.", "In a crystal of molecules, the gap in r²SCAN+rVV10 was typically 35 to 45% narrower than by G₀W₀ in our tests."], "caution": "Some of these results are doubtful; see the notes after them.", "values": {"sites": {"C1": {"Vzz_1e21_V_per_m2": 3.41, "asymmetry": 0.16}, "C2": {"Vzz_1e21_V_per_m2": 2.49, "asymmetry": 0.2}, "C3": {"Vzz_1e21_V_per_m2": -1.25, "asymmetry": 0.65}, "C4": {"Vzz_1e21_V_per_m2": -4.6, "asymmetry": 0.74}, "C5": {"Vzz_1e21_V_per_m2": -3.53, "asymmetry": 0.07}, "C6": {"Vzz_1e21_V_per_m2": 1.99, "asymmetry": 0.32}, "C7": {"Vzz_1e21_V_per_m2": 3.1, "asymmetry": 0.07}, "C8": {"Vzz_1e21_V_per_m2": 2.34, "asymmetry": 0.21}, "C9": {"Vzz_1e21_V_per_m2": 2.82, "asymmetry": 0.75}, "C10": {"Vzz_1e21_V_per_m2": 1.78, "asymmetry": 0.31}, "C11": {"Vzz_1e21_V_per_m2": 3.35, "asymmetry": 0.27}, "C12": {"Vzz_1e21_V_per_m2": 1.8, "asymmetry": 0.76}, "C13": {"Vzz_1e21_V_per_m2": 3.01, "asymmetry": 0.06}, "C14": {"Vzz_1e21_V_per_m2": 2.88, "asymmetry": 0.75}, "C15": {"Vzz_1e21_V_per_m2": 0.6, "asymmetry": 0.33}, "H1": {"Vzz_1e21_V_per_m2": 2.86, "asymmetry": 0.06, "isotope": "2H", "quadrupole_coupling_size_MHz": 0.198, "highest_NQR_line_MHz": 0.151}, "H2": {"Vzz_1e21_V_per_m2": 2.89, "asymmetry": 0.04, "isotope": "2H", "quadrupole_coupling_size_MHz": 0.2, "highest_NQR_line_MHz": 0.152}, "H3": {"Vzz_1e21_V_per_m2": 3.15, "asymmetry": 0.19, "isotope": "2H", "quadrupole_coupling_size_MHz": 0.218, "highest_NQR_line_MHz": 0.174}, "H4": {"Vzz_1e21_V_per_m2": 2.89, "asymmetry": 0.08, "isotope": "2H", "quadrupole_coupling_size_MHz": 0.2, "highest_NQR_line_MHz": 0.154}, "H5": {"Vzz_1e21_V_per_m2": 3.24, "asymmetry": 0.16, "isotope": "2H", "quadrupole_coupling_size_MHz": 0.224, "highest_NQR_line_MHz": 0.177}, "H6": {"Vzz_1e21_V_per_m2": 2.84, "asymmetry": 0.08, "isotope": "2H", "quadrupole_coupling_size_MHz": 0.196, "highest_NQR_line_MHz": 0.151}, "H7": {"Vzz_1e21_V_per_m2": 2.87, "asymmetry": 0.07, "isotope": "2H", "quadrupole_coupling_size_MHz": 0.198, "highest_NQR_line_MHz": 0.152}, "H8": {"Vzz_1e21_V_per_m2": 2.79, "asymmetry": 0.02, "isotope": "2H", "quadrupole_coupling_size_MHz": 0.193, "highest_NQR_line_MHz": 0.146}, "H9": {"Vzz_1e21_V_per_m2": 2.82, "asymmetry": 0.1, "isotope": "2H", "quadrupole_coupling_size_MHz": 0.195, "highest_NQR_line_MHz": 0.151}, "H10": {"Vzz_1e21_V_per_m2": 2.82, "asymmetry": 0.03, "isotope": "2H", "quadrupole_coupling_size_MHz": 0.195, "highest_NQR_line_MHz": 0.147}, "H11": {"Vzz_1e21_V_per_m2": 2.82, "asymmetry": 0.03, "isotope": "2H", "quadrupole_coupling_size_MHz": 0.195, "highest_NQR_line_MHz": 0.148}, "H12": {"Vzz_1e21_V_per_m2": 2.88, "asymmetry": 0.21, "isotope": "2H", "quadrupole_coupling_size_MHz": 0.199, "highest_NQR_line_MHz": 0.16}, "H13": {"Vzz_1e21_V_per_m2": 2.89, "asymmetry": 0.05, "isotope": "2H", "quadrupole_coupling_size_MHz": 0.199, "highest_NQR_line_MHz": 0.152}, "O1": {"Vzz_1e21_V_per_m2": 14.9, "asymmetry": 0.72, "isotope": "17O", "quadrupole_coupling_size_MHz": 9.23, "highest_NQR_line_MHz": 2.56}, "O2": {"Vzz_1e21_V_per_m2": -14.1, "asymmetry": 0.53, "isotope": "17O", "quadrupole_coupling_size_MHz": 8.75, "highest_NQR_line_MHz": 2.5}, "O3": {"Vzz_1e21_V_per_m2": -14.1, "asymmetry": 0.52, "isotope": "17O", "quadrupole_coupling_size_MHz": 8.73, "highest_NQR_line_MHz": 2.5}, "N1": {"Vzz_1e21_V_per_m2": -9.4, "asymmetry": 0.94, "Vzz_axis": "at 87° to the line to its nearest atom, an H", "isotope": "14N", "quadrupole_coupling_size_MHz": 4.65, "highest_NQR_line_MHz": 4.58}, "N2": {"Vzz_1e21_V_per_m2": -9.22, "asymmetry": 0.87, "Vzz_axis": "at 85° to the line to its nearest atom, an H", "isotope": "14N", "quadrupole_coupling_size_MHz": 4.56, "highest_NQR_line_MHz": 4.41}, "F": {"Vzz_1e21_V_per_m2": 27.1, "asymmetry": 0.19}}}, "structure": {"cell": {"a": 6.969, "b": 7.138, "c": 13.359, "alpha": 101, "beta": 96.38, "gamma": 107.74}, "sites": [["C", "2i", 0.0125, 0.3448, 0.2352], ["C", "2i", 0.0251, 0.9022, 0.2274], ["C", "2i", 0.0258, 0.4839, 0.327], ["C", "2i", 0.0405, 0.7792, 0.1376], ["C", "2i", 0.1403, 0.4444, 0.6632], ["C", "2i", 0.1588, 0.7277, 0.8426], ["C", "2i", 0.1966, 0.9915, 0.3051], ["C", "2i", 0.2179, 0.7372, 0.1225], ["C", "2i", 0.2185, 0.5499, 0.4033], ["C", "2i", 0.3126, 0.5181, 0.7414], ["C", "2i", 0.3252, 0.6602, 0.8312], ["C", "2i", 0.3794, 0.9556, 0.2922], ["C", "2i", 0.388, 0.8266, 0.2011], ["C", "2i", 0.435, 0.9553, 0.6268], ["C", "2i", 0.4852, 0.2656, 0.0873], ["H", "2i", 0.1179, 0.0732, 0.7625], ["H", "2i", 0.1436, 0.2963, 0.2267], ["H", "2i", 0.1337, 0.7714, 0.4949], ["H", "2i", 0.1632, 0.8364, 0.9126], ["H", "2i", 0.2259, 0.2297, 0.593], ["H", "2i", 0.1849, 0.0868, 0.3761], ["H", "2i", 0.2198, 0.6361, 0.0514], ["H", "2i", 0.3527, 0.1805, 0.1163], ["H", "2i", 0.4402, 0.4648, 0.7297], ["H", "2i", 0.4494, 0.3924, 0.0652], ["H", "2i", 0.4993, 0.833, 0.9822], ["H", "2i", 0.4981, 0.3092, 0.4334], ["H", "2i", 0.53, 0.7984, 0.1921], ["O", "2i", 0.1314, 0.3029, 0.5778], ["O", "2i", 0.2972, 0.0321, 0.6205], ["O", "2i", 0.3551, 0.4739, 0.3928], ["N", "2i", 0.2399, 0.7014, 0.4858], ["N", "2i", 0.4173, 0.7837, 0.5578], ["F", "2i", 0.1259, 0.3047, 0.9387]], "relaxed_in": "r²SCAN+rVV10", "starting_structure": "a measured one from the Crystallography Open Database"}, "ground_state": {"method": "r²SCAN+rVV10", "program": "dft", "energy_above_hull_meV_per_atom": 235, "magnetic_order": "none"}, "notes_on_the_results": {"notes": ["By Löwdin's projections, N1's p orbital along the axis of Vzz holds 1.61 electrons, and the two across it 1.18 each on average; N2's p orbital along the axis of Vzz holds 1.59 electrons, and the two across it 1.18 each on average. These counts move charge from anions to cations, so they compare only between sites with like neighbours, and to about 0.03 electron. In our tests such counts followed large changes of a gradient, but not always those of about 10%.", "Where the asymmetry is near 1, Vzz's sign and axis say little.", "The remaining notes are on the crystal's structure and ground state.", "Its volume ends 6% smaller than in the measured structure from which it began. The calculation leaves out thermal and zero-point expansion."]}, "run_times": {"this_property": ["r²SCAN+rVV10 single point with electric field gradients (68 atoms, 80 k-points): 18 s on 16 vCPUs (AMD EPYC).", "r²SCAN+rVV10 single point (68 atoms, 80 k-points): 83 s on 16 vCPUs (Intel Xeon).", "Together these used 27 vCPU-minutes."]}}